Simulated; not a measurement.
{"formula": "CdSnAs2", "space_group": "I-42d", "property": "the elastic constants, and the bulk, shear and Young's moduli, in a hybrid", "method": {"name": "small strains in a hybrid, starting from the crystal as relaxed in HSEsol", "program": "dft", "run_in": "HSEsol", "as_run": ["The DFT code strained the relaxed crystal in HSEsol. Its stresses are corrected for a coarse k-mesh by runs of r²SCAN. r²SCAN has next to no gap there, so that correction is rough."], "in_general": "The crystal is strained slightly along each independent direction, in the hybrid that relaxed it and its own magnetic order. Each cell's atoms are relaxed on a coarse k-mesh, and r²SCAN's change of stress on a fine one corrects for that, except in a magnetic or correlated insulator, or where a strain nearly closes r²SCAN's gap. The moduli are Hill's means at 0 K. The DFT code relaxes the crystal and each strained cell's atoms, and gives the stresses. Our own scripts combine them and fit the constants.", "caveats": ["Those differ slightly, which adds to the error of any difference between the runs, and can by itself fail a check."]}, "caution": "Some of these results are doubtful; see the notes after them.", "values": {"bulk_modulus_in_GPa": 60, "shear_modulus_in_GPa": 28, "Young's_modulus_in_GPa": 73}, "structure": {"cell": {"a": 6.079, "c": 11.908}, "sites": [["Cd", "4a", 0, 0, 0], ["Sn", "4b", 0, 0, 0.5], ["As", "8d", 0.2543, 0.25, 0.125]], "relaxed_in": "HSEsol", "starting_structure": "a calculated one from the Materials Project"}, "notes_on_the_results": {"notes": ["The DFT code strained the relaxed crystal in HSEsol. Its stresses are corrected for a coarse k-mesh by runs of r²SCAN. r²SCAN has next to no gap there, so that correction is rough.", "Elastic constants in GPa (atoms relaxed under strains of about 2%, x along a and y in the plane of a and b): C₁₁ = 84.5, C₁₂ = 47.6, C₁₃ = 48.1, C₃₃ = 82.6, C₄₄ = 38.0, C₆₆ = 37.0.", "A polycrystal, by Hill's mean: bulk modulus 59.9 GPa, shear modulus 28.0 GPa, Young's modulus 72.6 GPa, Poisson's ratio 0.30.", "With 147 k-points on the coarse mesh in place of 75, the bulk and shear moduli are 60.0 and 27.9 GPa, and single strains' stiffnesses move by up to 1%.", "Held at the hybrid's lattice and not its own, and with its atoms relaxed, r²SCAN gives a bulk modulus of 63.5 GPa and a shear modulus of 25.7 GPa."], "on_the_method": {"caveats": ["With 147 k-points on the coarse mesh in place of 75, the bulk and shear moduli are 60.0 and 27.9 GPa, and single strains' stiffnesses move by up to 1%."]}}, "run_times": {"this_calculation": ["r²SCAN relaxation in a fixed cell for the elastic constants, 5 runs (8 atoms, 11×11×11 k-mesh): from 64 s (3 steps) to 3.1 min (5 steps) on 16 vCPUs, summing to 11 min.", "HSEsol relaxation in a fixed cell for the elastic constants, 4 runs (8 atoms, 75 k-points): from 2.5 min (3 steps) to 9.0 min (4 steps) on 16 vCPUs (AMD EPYC), summing to 21 min.", "r²SCAN single point for the elastic constants, 8 runs (8 atoms): from 8 s (75 k-points) to 17 s (147 k-points) on 4 vCPUs (AMD EPYC), summing to 98 s.", "r²SCAN single point for the elastic constants, 4 runs (8 atoms, 11×11×11 k-mesh): 17 to 68 s each on 16 vCPUs, summing to 2.9 min.", "HSEsol single point for the elastic constants, 4 runs (8 atoms, 147 k-points): 3.5 to 6.6 min each on 16 vCPUs, summing to 20 min.", "Together these used 15 vCPU-hours."]}}